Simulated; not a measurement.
{"formula": "Ti2Fe", "space_group": "Cmcm", "property": "magnetic ground state among collinear orders", "method": {"name": "r²SCAN", "program": "dft", "known_error": "On metals of V to Ni other than oxides and halides in our tests, it told rightly whether a magnet has a net moment or is an antiferromagnet in 82 of 96, made strong magnets' net moments 14% too large on average, and gave moments to 13 of 22 that have no magnetic order. Its competing phases and elements may have used any of our builds. Put on one zero, their energies agreed within 0.13 meV per atom in nine of ten, but about one magnetic run in fifty ended in another state."}, "notes": ["The moments are spins alone, and a site's is that within a sphere whose radius is about 0.4 of its atom's shortest bond.", "A label such as Ti1 counts that element's sites, in the structure's order.", "r²SCAN puts the magnetic metals Cr, Fe and Co too low in energy beside many of their compounds, so one that has been made can seem unstable, most of all where that element is among its competing phases.", "Plain r²SCAN's moments in the antiferromagnetic metals that we tested were about right where the measured ones are large, but 1 to 2 μB too high where those are about 2 μB or less. Plain r²SCAN also gives moments, small or large, to many metals that have no magnetic order."], "caution": "Some of these results are doubtful; see the notes after them.", "structure": {"cell": {"a": 3.053, "b": 13.014, "c": 4.347}, "sites": [["Ti", "4c", 0, 0.0771, 0.25], ["Ti", "4c", 0, 0.7716, 0.25], ["Fe", "4c", 0, 0.4217, 0.25]], "relaxed_in": "r²SCAN", "starting_structure": "a calculated one from the Open Quantum Materials Database"}, "values": {"magnetic_order": "antiferromagnetic", "kind_of_order_is_decided_in_this_method": true, "net_moment_μB_per_formula_unit": 0.0, "site_moments_μB": {"Ti1": [0.52, -0.52], "Ti2": [0.2, -0.2], "Fe": [1.22, -1.22]}, "list_of_orders": [{"order": "spins opposed in all of the Fe–Ti1 pairs at 2.52 Å, none of the Fe–Fe pairs at 2.99 Å, all of the Fe–Ti1 pairs at 4.48 Å and none of the Fe–Fe pairs at 6.67 Å", "energy_meV_per_magnetic_atom": 0}, {"order": "the ground state's order (spins opposed in all of the Fe–Ti1 pairs at 2.52 Å, none of the Fe–Fe pairs at 2.99 Å, none of the Fe–Ti1 pairs at 4.48 Å and all of the Fe–Fe pairs at 6.67 Å)", "energy_meV_per_magnetic_atom": 1.7}, {"order": "spins opposed in half of the Fe–Fe pairs at 2.99 Å and none at 6.67 Å (0.1 μB on Ti and 0.9 μB on Fe)", "energy_meV_per_magnetic_atom": 26}]}, "ground_state": {"method": "r²SCAN", "program": "dft", "energy_above_hull_meV_per_atom": 34}, "notes_on_the_results": {"notes": ["By their coarse meshes of k-points, the list's energies can be several meV off.", "Spins are parallel out to 4.35 Å, and opposed in all of the Fe–Fe pairs at 5.20 Å and in none at 5.31 Å. The spins form (010) layers 2.0 to 4.5 Å apart, two up and two down.", "This is the lowest state found from 26 collinear starts. The list's distances and energies, per Fe, are from rougher runs with fewer k-points, on the structure relaxed from parallel spins. With the two compared states relaxed and with the full k-points, this state lies 1.7 meV per Fe below the state that parallel spins led to. The order that is lowest in the list ends 1.7 meV per Fe above this one. Some spins of a parallel start turned over by themselves, so there is no relaxed parallel state to compare with. The list leaves out further states, from +29 up."]}}